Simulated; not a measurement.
{"formula": "ZrSn2Se4", "space_group": "Pbam", "property": "Seebeck coefficient against doping and temperature", "of": {"carriers": "electrons"}, "method": {"name": "Boltzmann equation at a constant relaxation time, on r²SCAN's bands with spin–orbit coupling and without rVV10", "program": "The DFT code and BoltzTraP2 26.3.1", "known_error": "In our tests on 18 doped crystals with gaps under 1 eV in r²SCAN, it missed 76 measured coefficients by 24 μV/K in the median, and nine in ten by under 100. Our checks add no k-points between the lines that a note describes, so a value can occasionally be off by several times what they show, above all where many bands cross near an edge, as in a supercell."}, "notes": ["Each mass is that of one parabolic band with as many electrons and the same conductivity or Seebeck coefficient. Those are of the electrons alone, and count the undoped crystal's own among them.", "While one sign of carrier conducts, the coefficient depends on how the relaxation time changes with energy, and not on its length. The second set of values has scattering in proportion to the density of states, which in doped crystals missed measurements by more, nearly always falling short, and sometimes had the wrong sign.", "The highest power factor is sought among the dopings of 10¹⁷ to 10²¹ per cm³ that give the coefficient the carriers' own sign, and leave the Fermi level within 0.5 eV of the gap.", "Doping only moves the Fermi level in the static crystal's bands, which is crude at 10²¹ per cm³. Phonon drag and polarons are left out, and whether the crystal can be so doped or so heated isn't calculated."], "caution": "Some of these results are doubtful; see the notes after them.", "structure": {"cell": {"a": 7.953, "b": 12.875, "c": 3.896}, "sites": [["Zr", "2a", 0, 0, 0], ["Sn", "4h", 0.1628, 0.3479, 0.5], ["Se", "4g", 0.1099, 0.8011, 0], ["Se", "4h", 0.2237, 0.0505, 0.5]], "relaxed_in": "r²SCAN+rVV10", "starting_structure": "a calculated one from the Alexandria database"}, "values": {"net_doping_per_cm3": [1e+18, 1e+19, 1e+20, 1e+21], "seebeck_coefficient_microvolt_per_K": {"300 K": [-608, -410, -218, -36], "600 K": [-623, -471, -273, -79], "900 K": [-112, -411, -304, -110]}, "seebeck_coefficient_with_scattering_by_density_of_states_microvolt_per_K": {"300 K": [-565, -368, -190, -40], "600 K": [-537, -458, -264, -59], "900 K": [82, -318, -287, -82]}, "seebeck_coefficient_by_axis_microvolt_per_K": {"a": {"300 K": [-570, -372, -170, 26], "600 K": [-182, -412, -218, -88], "900 K": [451, 142, -268, -151]}, "b": {"300 K": [-537, -339, -144, -17], "600 K": [-194, -405, -216, -120], "900 K": [456, 137, -277, -163]}, "c": {"300 K": [-612, -414, -222, -37], "600 K": [-655, -474, -276, -78], "900 K": [-339, -462, -305, -108]}}, "conductivity_over_relaxation_time_1e18_per_ohm_m_s": {"300 K": [0.041, 0.41, 4.0, 33], "600 K": [0.039, 0.36, 3.6, 31], "900 K": [0.2, 0.38, 3.2, 28]}, "conductivity_over_relaxation_time_by_axis_1e18_per_ohm_m_s": {"a": {"300 K": [0.0067, 0.067, 0.62, 1.2], "600 K": [0.0059, 0.04, 0.37, 1.7], "900 K": [0.13, 0.072, 0.29, 2.0]}, "b": {"300 K": [0.0028, 0.027, 0.22, 0.39], "600 K": [0.002, 0.014, 0.13, 0.63], "900 K": [0.045, 0.025, 0.1, 0.77]}, "c": {"300 K": [0.11, 1.1, 11, 97], "600 K": [0.11, 1.0, 10, 89], "900 K": [0.43, 1.1, 9.3, 81]}}, "undoped_seebeck_coefficient_microvolt_per_K": {"600 K": -22, "900 K": -34}, "undoped_seebeck_coefficient_with_scattering_by_density_of_states_microvolt_per_K": {"600 K": 308, "900 K": 146}, "undoped_seebeck_coefficient_by_axis_microvolt_per_K": {"a": {"600 K": 624, "900 K": 461}, "b": {"600 K": 630, "900 K": 466}, "c": {"600 K": -411, "900 K": -283}}, "undoped_conductivity_over_relaxation_time_1e18_per_ohm_m_s": {"600 K": 0.013, "900 K": 0.2}, "undoped_conductivity_over_relaxation_time_by_axis_1e18_per_ohm_m_s": {"a": {"600 K": 0.011, "900 K": 0.15}, "b": {"600 K": 0.0036, "900 K": 0.052}, "c": {"600 K": 0.024, "900 K": 0.4}}, "undoped_carriers_of_each_sign_per_cm3": {"600 K": 1.7e+17, "900 K": 3.1e+18}, "fermi_level_above_the_conduction_band_bottom_eV": {"300 K": [-0.12, -0.06, 0.01, 0.15], "600 K": [-0.29, -0.17, -0.04, 0.15], "900 K": [-0.38, -0.29, -0.11, 0.13]}, "conductivity_mass_in_electron_masses": {"300 K": [0.69, 0.69, 0.71, 0.86], "600 K": [0.77, 0.77, 0.79, 0.92], "900 K": [0.86, 0.86, 0.87, 1.0]}, "seebeck_mass_in_electron_masses": {"300 K": [2.4, 2.4, 2.4, 1.2], "600 K": [2.0, 2.0, 1.9, 1.4], "900 K": [1.7, 1.7, 1.6, 1.3]}, "highest_power_factor_over_relaxation_time_1e10_W_per_m_K2_s": {"300 K": 21, "600 K": 33, "900 K": 42}, "doping_at_that_power_factor_per_cm3": {"300 K": 2e+20, "600 K": 3e+20, "900 K": 4e+20}, "seebeck_coefficient_at_that_power_factor_microvolt_per_K": {"300 K": -163, "600 K": -180, "900 K": -183}, "gap_of_these_bands_eV": 0.7}, "ground_state": {"method": "r²SCAN+rVV10", "program": "dft", "energy_above_hull_meV_per_atom": 38, "magnetic_order": "none"}, "notes_on_the_results": {"notes": ["The undoped crystal's own electrons and holes change the coefficient by 10 μV/K or more up to 10¹⁸ per cm³ at 600 K and up to 10¹⁹ at 900 K, and the second set's often at heavier doping and lower temperature too. Those values hang on the gap, and on giving electrons and holes the same relaxation time. r²SCAN usually makes a gap too narrow. HSE06 gives these bands a gap of 0.99 eV.", "The bands have a gap of 0.70 eV, against a gap of 0.72 eV without spin–orbit coupling.", "The sums count the calculated bands' states within 1.2 eV of the band edges, with BoltzTraP2's limit on the Fermi function's argument (fd._FD_XMAX) set to 60. For the second set, our script finds the mean squared velocity at each energy in bins of 0.005 meV, on up to eight randomly shifted k-meshes.", "BoltzTraP2 interpolated the bands from 357 k-points that symmetry leaves distinct, and misses further points near the edges by about 4 meV. The crystal's lattice planes lie up to 12.9 Å apart, so each k-point near a band edge was put on a line of 12 across the zone, at right angles to those planes. As a check, the sums were repeated with lines of half as many, and with a Fourier series that is smoother from one line to the next, each time with other random shifts. That changes the given tables of Seebeck coefficients and conductivities by 3% or less, with a coefficient's size taken as at least 86 μV/K and at most 500.", "The undoped values hang on the gap, and the coefficient above all on the assumption that electrons and holes have the same relaxation time. At 600 and 900 K the two sets disagree even in its sign, so the bands alone don't settle it. At 300 K so few carriers cross the gap that they aren't given.", "The values without an axis are for grains of all orientations side by side. It can conduct under 5% as well along a and along b as it does at best, so the coefficient there is of little use, and a few carriers of the other sign can set it.", "The remaining notes are on the crystal's structure and ground state.", "At its size, the gap in r²SCAN+rVV10 is typically 20 to 40% too narrow, by our tests, and can be under half the real one."]}, "run_times": {"this_property": ["r²SCAN single point, 2 runs (14 atoms): 12 s (24 k-points) and 26 s (120 k-points) on 4 vCPUs (AMD EPYC).", "r²SCAN single point with band energies (14 atoms, 60 k-points, bands at 91 k-points): 16 s on 16 vCPUs (AMD EPYC).", "r²SCAN single point with band energies (14 atoms, 60 k-points, bands at 17 k-points): 20 s on 4 vCPUs (AMD EPYC).", "r²SCAN+SOC single point with band energies, 3 runs (14 atoms, 48 k-points): from 39 s (bands at 30 k-points) to 2.8 min (bands at 111 k-points) on 16 vCPUs, summing to 5.0 min.", "r²SCAN+SOC single point with band energies (14 atoms, 48 k-points, bands at 144 k-points): 4.1 min on 16 vCPUs (Intel Xeon).", "BoltzTraP2, band interpolation and Boltzmann transport, 3 runs (14 atoms, 12 bands): from 9 s (267 irreducible k-points) to 10 s (357 irreducible k-points) on 4 vCPUs (AMD EPYC), summing to 28 s.", "Together these used 2.6 vCPU-hours."]}}